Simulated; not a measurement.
{"material": "amorphous Ba₀.₉Ga₀.₁O₁.₀₅ on 4H-SiC", "family": "amorphous insulators on GaN and silicon carbide", "design": {"channel": "4H-SiC", "host": "Ba", "guest": "Ga", "share": 0.1, "nitrogen": 0}, "what": "one cell of amorphous Ba₀.₉Ga₀.₁O₁.₀₅", "formula": "Ba41Ga4O47", "method": "Quenched from the melt with the learned potential PET-MAD, which also gave the vibrations, and relaxed with its cell in r²SCAN (our DFT code). The gap with vibrations is from one snapshot, so its difference from the gap at rest is noisy. A gap is at Γ. It passes over one filled level for every 20 anions, and up to as many empty ones that are spread over fewer than ten atoms. Our DFT code is version 0.2.0, and VASP is version 6.6.1, in our patched build r10. PET-MAD gives forces in two ways, as the gradient of its energy and by a quicker direct prediction, which needn't agree with it. This cell was quenched with the gradient, and the glasses in the method's own check against measurements with the direct forces. The optical permittivity is from r²SCAN in VASP.", "check_against_measurements": {"summary": "Barriers for holes were compared with 18 photoemission values from three groups, mostly of simple oxides on GaN. A change of insulator within one group's values was 0.63 eV off, against 1.03 eV for predicting no change, but among the metal oxides alone it was hardly better than predicting no change. Barriers for electrons failed the same check (1.6 eV off, no better than no change), and oxynitrides, the interface's own dipole and the other properties are unchecked.", "properties": {"barrier for holes": {"bar": "missed, with an error in a change of 0.63 eV, where 0.5 was allowed and predicting no change gives 1.03", "least_change_taken_as_resolved": "0.65 eV"}}, "failed": {"barrier for electrons": "an error in a change of 1.63 eV, against a bar of 0.50 and 1.60 for predicting no change"}}, "known_limit": "Against 12 measured cases on GaN and SiC, ten of this method's conduction edges were within about 0.8 eV, as often high as low. MgO's was about 3 eV too low, and that of an oxide of Al and Ti 1.5 eV too high. So a change in the barrier for electrons between insulators was no better than predicting none.", "caveats": ["By our own rule, a cell is partly crystallised if its cations' strongest Bragg peak is over half a perfect crystal's. Glassy ones have 0.15 to 0.4 of it, and some lie between.", "The hybrid's gaps of these glasses can miss those of real films by about 2 eV either way. Silica's is 9.9 eV against a measured 8.9 (Afanas'ev and Stesmans, 2000), and MgO's barriers on GaN are 2.3 eV for holes and 0.1 for electrons, against a measured 1.2 and 2.8 (Supardan and colleagues, 2019)."], "quench_ps": 13.8, "partly_crystallised": false, "density_g_cm3": 5.307, "optical_permittivity_zz": 3.68, "gap_ev": {"r2scan": 2.681, "hse06": 3.572, "dielectric_dependent_pbe0": 4.473, "dielectric_dependent_pbe0_with_vibrations": 4.31}, "cations": {"Ba": {"anions_around": 5.0, "median_bond_angstrom": 2.675}, "Ga": {"anions_around": 4.0, "median_bond_angstrom": 1.861}}, "largest_force_left_ev_angstrom": 0.031, "structure_from_learned_potential": {"lattice_angstrom": [[12.856, 0.0, 0.0], [0.0, 12.856, 0.0], [0.0, 0.0, 12.856]], "sites_fractional": [["Ba", 0.4947, 0.6739, 0.051], ["Ba", 0.2038, 0.5353, 0.1012], ["Ba", 0.3177, 0.4424, 0.5252], ["O", 0.5802, 0.2938, 0.1649], ["Ba", 0.6995, 0.3772, 0.0291], ["Ba", 0.5623, 0.8933, 0.8687], ["O", 0.6624, 0.508, 0.6764], ["O", 0.9422, 0.8038, 0.5538], ["Ba", 0.4959, 0.0459, 0.5688], ["Ba", 0.3689, 0.612, 0.3277], ["Ba", 0.897, 0.223, 0.4519], ["Ba", 0.9263, 0.6086, 0.0993], ["O", 0.6853, 0.9607, 0.4624], ["O", 0.9004, 0.276, 0.6512], ["Ba", 0.2626, 0.8812, 0.2952], ["Ba", 0.5038, 0.4721, 0.8108], ["O", 0.3803, 0.8005, 0.4337], ["Ba", 0.1973, 0.2185, 0.181], ["O", 0.2217, 0.7617, 0.7786], ["O", 0.3474, 0.5398, 0.9607], ["O", 0.3964, 0.3302, 0.7141], ["Ga", 0.9907, 0.5367, 0.8674], ["Ba", 0.0204, 0.7984, 0.7817], ["Ba", 0.888, 0.9451, 0.3388], ["O", 0.383, 0.9033, 0.9714], ["Ba", 0.5426, 0.6603, 0.6073], ["Ba", 0.2276, 0.7787, 0.9941], ["O", 0.5994, 0.0403, 0.7233], ["O", 0.3756, 0.2203, 0.509], ["Ba", 0.9618, 0.0157, 0.9859], ["O", 0.6256, 0.3138, 0.8444], ["Ba", 0.0813, 0.4315, 0.3388], ["Ba", 0.2213, 0.2777, 0.8572], ["O", 0.0257, 0.4582, 0.1549], ["Ba", 0.9853, 0.3194, 0.002], ["O", 0.6006, 0.0592, 0.9775], ["O", 0.1098, 0.8781, 0.4154], ["Ba", 0.7298, 0.819, 0.1568], ["O", 0.556, 0.6774, 0.2365], ["O", 0.0977, 0.8992, 0.9342], ["O", 0.0801, 0.2404, 0.3585], ["O", 0.6085, 0.1835, 0.4626], ["Ba", 0.4381, 0.0471, 0.0983], ["Ba", 0.2463, 0.9618, 0.8123], ["Ga", 0.0354, 0.9151, 0.5361], ["O", 0.1958, 0.583, 0.4375], ["O", 0.6612, 0.7717, 0.9899], ["Ba", 0.0351, 0.4155, 0.6313], ["Ga", 0.3226, 0.2284, 0.6412], ["Ba", 0.7921, 0.3914, 0.7666], ["O", 0.2895, 0.3922, 0.2192], ["Ba", 0.6686, 0.5567, 0.3331], ["Ba", 0.7347, 0.6499, 0.8626], ["O", 0.6649, 0.6889, 0.4618], ["O", 0.8631, 0.703, 0.2573], ["O", 0.3465, 0.2151, 0.012], ["O", 0.662, 0.7674, 0.7248], ["O", 0.9747, 0.0446, 0.5069], ["O", 0.5712, 0.0389, 0.2757], ["Ba", 0.7188, 0.1231, 0.1381], ["Ba", 0.0131, 0.6865, 0.3932], ["O", 0.8737, 0.4851, 0.9415], ["O", 0.0818, 0.4271, 0.8396], ["Ba", 0.5619, 0.8328, 0.3692], ["Ba", 0.7426, 0.123, 0.8415], ["Ba", 0.8213, 0.6284, 0.5782], ["Ba", 0.2456, 0.7463, 0.5719], ["O", 0.8521, 0.9637, 0.1484], ["Ba", 0.2415, 0.5729, 0.8024], ["O", 0.1833, 0.2675, 0.6353], ["O", 0.3455, 0.1049, 0.7112], ["O", 0.2922, 0.0884, 0.2753], ["Ba", 0.4297, 0.3775, 0.0783], ["O", 0.1203, 0.9351, 0.6497], ["O", 0.3568, 0.5863, 0.6431], ["Ba", 0.0128, 0.1154, 0.7118], ["O", 0.6031, 0.5349, 0.9659], ["O", 0.08, 0.1658, 0.9045], ["O", 0.8262, 0.2218, 0.9941], ["Ba", 0.7641, 0.9122, 0.6385], ["O", 0.792, 0.1175, 0.3298], ["Ba", 0.4858, 0.1728, 0.8483], ["O", 0.0622, 0.6351, 0.9451], ["O", 0.2662, 0.7061, 0.1851], ["Ba", 0.1856, 0.1189, 0.4574], ["O", 0.5013, 0.4622, 0.4408], ["O", 0.8828, 0.9865, 0.7932], ["Ba", 0.4669, 0.2341, 0.3232], ["O", 0.9398, 0.505, 0.4735], ["Ga", 0.6649, 0.0782, 0.3821], ["Ba", 0.5719, 0.3419, 0.5719], ["O", 0.9336, 0.583, 0.7436]]}, "structure_after_r2scan": {"lattice_angstrom": [[12.579, -0.272, 0.079], [-0.272, 12.788, -0.469], [0.079, -0.469, 12.98]], "sites_fractional": [["Ba", 0.4915, 0.6703, 0.0602], ["Ba", 0.1802, 0.5696, 0.1027], ["Ba", 0.326, 0.4247, 0.5362], ["O", 0.6005, 0.3168, 0.1889], ["Ba", 0.6815, 0.389, 0.0148], ["Ba", 0.563, 0.8854, 0.8589], ["O", 0.6694, 0.4984, 0.6806], ["O", 0.9452, 0.7922, 0.5582], ["Ba", 0.4949, 0.9928, 0.549], ["Ba", 0.3565, 0.6026, 0.3279], ["Ba", 0.8935, 0.2225, 0.4648], ["Ba", 0.8854, 0.6729, 0.0934], ["O", 0.6679, 0.9366, 0.4503], ["O", 0.9121, 0.2603, 0.6681], ["Ba", 0.2905, 0.8749, 0.316], ["Ba", 0.4968, 0.4715, 0.8013], ["O", 0.4023, 0.7794, 0.4554], ["Ba", 0.1994, 0.2213, 0.1803], ["O", 0.2141, 0.7547, 0.7827], ["O", 0.3378, 0.5248, 0.9686], ["O", 0.3939, 0.3167, 0.7092], ["Ga", 0.986, 0.5574, 0.8827], ["Ba", 0.017, 0.8091, 0.7686], ["Ba", 0.9451, 0.9771, 0.2873], ["O", 0.3852, 0.9144, 0.9533], ["Ba", 0.5544, 0.652, 0.5844], ["Ba", 0.2107, 0.8188, 0.9904], ["O", 0.5567, 0.0323, 0.7296], ["O", 0.3707, 0.153, 0.5355], ["Ba", 0.9824, 0.0679, 0.9625], ["O", 0.6216, 0.3015, 0.829], ["Ba", 0.0716, 0.4386, 0.3465], ["Ba", 0.2265, 0.3029, 0.8993], ["O", 0.9863, 0.5559, 0.201], ["Ba", 0.9689, 0.3722, 0.0455], ["O", 0.6262, 0.0503, 0.9926], ["O", 0.0964, 0.8574, 0.3874], ["Ba", 0.7135, 0.9131, 0.117], ["O", 0.5346, 0.5908, 0.234], ["O", 0.1185, 0.9443, 0.8953], ["O", 0.0674, 0.2325, 0.3428], ["O", 0.6139, 0.1553, 0.4636], ["Ba", 0.441, 0.0543, 0.0933], ["Ba", 0.2765, 0.9507, 0.7773], ["Ga", 0.0427, 0.8982, 0.5187], ["O", 0.1938, 0.5501, 0.4713], ["O", 0.6601, 0.7737, 0.9905], ["Ba", 0.045, 0.4122, 0.6393], ["Ga", 0.3001, 0.2141, 0.6497], ["Ba", 0.8034, 0.3817, 0.779], ["O", 0.2554, 0.4285, 0.215], ["Ba", 0.6456, 0.4664, 0.3311], ["Ba", 0.7294, 0.6505, 0.8497], ["O", 0.7159, 0.6421, 0.4378], ["O", 0.8347, 0.7949, 0.2526], ["O", 0.3693, 0.2296, 0.0262], ["O", 0.6647, 0.7654, 0.7072], ["O", 0.9845, 0.03, 0.5071], ["O", 0.5832, 0.0353, 0.2544], ["Ba", 0.7329, 0.1675, 0.1482], ["Ba", 0.9448, 0.6948, 0.3676], ["O", 0.8594, 0.5128, 0.9505], ["O", 0.075, 0.4444, 0.8719], ["Ba", 0.6421, 0.7672, 0.3329], ["Ba", 0.7366, 0.1177, 0.8403], ["Ba", 0.8288, 0.5879, 0.5833], ["Ba", 0.2441, 0.7223, 0.5746], ["O", 0.8873, 0.0022, 0.1079], ["Ba", 0.2421, 0.5757, 0.8105], ["O", 0.1808, 0.2723, 0.596], ["O", 0.2532, 0.1454, 0.7623], ["O", 0.3011, 0.0749, 0.2703], ["Ba", 0.4272, 0.4044, 0.1111], ["O", 0.1439, 0.9167, 0.6208], ["O", 0.3787, 0.5777, 0.6607], ["Ba", 0.0354, 0.106, 0.6947], ["O", 0.5967, 0.5394, 0.9555], ["O", 0.0965, 0.2344, 0.0199], ["O", 0.8251, 0.2505, 0.9787], ["Ba", 0.7813, 0.9042, 0.6146], ["O", 0.7983, 0.1025, 0.323], ["Ba", 0.4665, 0.1727, 0.8456], ["O", 0.0484, 0.6689, 0.9631], ["O", 0.296, 0.7202, 0.1828], ["Ba", 0.1791, 0.117, 0.4405], ["O", 0.5031, 0.3962, 0.4459], ["O", 0.8867, 0.9943, 0.7743], ["Ba", 0.4714, 0.205, 0.3402], ["O", 0.9227, 0.4356, 0.4885], ["Ga", 0.6704, 0.0523, 0.3722], ["Ba", 0.5781, 0.2999, 0.5977], ["O", 0.9435, 0.5885, 0.7536]]}, "run_times": ["r²SCAN and HSE06 on the channel's crystal in our DFT code (8 atoms): 8 s on 16 vCPUs (Intel Xeon).", "melt and quench of the insulator on the channel with PET-MAD, 10 runs (264 atoms): 776 to 1,797 s each on 16 vCPUs (AMD EPYC, Intel Xeon).", "r²SCAN relaxation of the stack in our DFT code, 10 runs (360 atoms): 329 to 662 s each on 16 vCPUs (Intel Xeon).", "melt, quench and vibrations of the glass with PET-MAD, on its energy's gradient, 6 runs (92 atoms): 2,334 to 3,340 s each on 4 vCPUs (AMD EPYC).", "r²SCAN relaxation of the glass in our DFT code, 6 runs (92 atoms): 345 to 760 s each on 16 vCPUs (AMD EPYC, Intel Xeon).", "levels of the glass in our DFT code, once with HSE06 and twice with dielectric-dependent PBE0, 6 runs (92 atoms): 337 to 489 s each on 16 vCPUs (AMD EPYC)."]}